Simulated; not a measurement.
{"formula": "Mg4CdS5", "space_group": "P3m1", "property": "surface energy and band edges", "of": {"face": "(1 1 -2 0)", "termination": "Mg4CdS5, with Mg4CdS5 at 2.03 Å beneath it as cut"}, "method": {"name": "r²SCAN on a slab, with HSE06 for the band edges that are marked so", "program": "dft", "known_error": "In our tests on ten faces, ionisation energies were on average 0.4 eV off in HSE06 and 0.8 in r²SCAN, and up to 1.1 and 1.7 too low (MgO), and seven faces' affinities 0.3 and 0.4 eV off on average, and up to 0.9 and 1.2; the surface energy is untested."}, "notes": ["The cut breaks 7.0 Mg–S (2.46 Å) and 1.7 Cd–S (2.52 Å) bonds per nm², for the two new faces together.", "The slab is bare and stoichiometric. A learned potential (PET-OMat) chose its cut and starting positions, from which r²SCAN relaxed it, with its middle held. A reconstruction may have been missed.", "The remaining notes are on the crystal's structure and ground state.", "The gap in r²SCAN is typically 20 to 30% too narrow, by our tests."], "values": {"surface_energy_J_per_m2": 0.59, "ionisation_energy_eV": 6.22, "electron_affinity_eV": 3.52, "ionisation_energy_hse06_eV": 6.6, "electron_affinity_hse06_eV": 3.38, "gap_at_face_eV": 2.7, "tensile_surface_stress_averaged_over_directions_N_per_m": 0.1, "outer_atoms_move_out_from_slab_middle_A": {"Mg": -0.39, "Cd": -0.3, "S": {"least": 0.03, "greatest": 0.3}}}, "structure": {"cell": {"a": 4.055, "c": 32.621}, "sites": [["Mg", "1a", 0, 0, 0], ["Mg", "1a", 0, 0, 0.1967], ["Mg", "1a", 0, 0, 0.3936], ["Mg", "1a", 0, 0, 0.5905], ["Mg", "1a", 0, 0, 0.7954], ["Mg", "1b", "1/3", "2/3", 0.0983], ["Mg", "1b", "1/3", "2/3", 0.2952], ["Mg", "1b", "1/3", "2/3", 0.4921], ["Cd", "1b", "1/3", "2/3", 0.6916], ["Cd", "1b", "1/3", "2/3", 0.8963], ["S", "1a", 0, 0, 0.1215], ["S", "1a", 0, 0, 0.3184], ["S", "1a", 0, 0, 0.5153], ["S", "1a", 0, 0, 0.72], ["S", "1a", 0, 0, 0.9246], ["S", "1b", "1/3", "2/3", 0.023], ["S", "1b", "1/3", "2/3", 0.2199], ["S", "1b", "1/3", "2/3", 0.4168], ["S", "1b", "1/3", "2/3", 0.6134], ["S", "1b", "1/3", "2/3", 0.8181]], "relaxed_in": "r²SCAN", "starting_structure": "a calculated one from the Alexandria database", "slab": {"atoms": 180, "thickness_A": 18.2, "surface_cell": {"a": 7.02, "b": 32.62, "gamma": 90.0}}}, "ground_state": {"method": "r²SCAN", "program": "dft", "energy_above_hull_meV_per_atom": 21, "magnetic_order": "none"}, "run_times": {"this_property": ["The learned potential PET-OMat, first guess at the structure, which DFT may not use (20 atoms): 12 s on 4 vCPUs (AMD EPYC).", "The learned potential PET-OMat, screening and relaxations of candidate slabs, 4 runs (at most 128 atoms): from 89 s (1 face) to 10 min (15 faces) on 16 vCPUs, summing to 18 min.", "r²SCAN single point, 16 runs: from 18 s (60 atoms, 3 k-points, cell with vacuum) to 5.3 min (100 atoms, 28 k-points, cell with vacuum) on 16 vCPUs, summing to 27 min.", "r²SCAN single point, 5 runs (20 atoms): from 25 s (36 k-points) to 51 s (70 k-points) on 4 vCPUs (AMD EPYC), summing to 2.7 min.", "r²SCAN relaxation in a fixed cell, 7 runs (cell with vacuum): from 33 s (60 atoms, 4 k-points, 4 steps) to 3.5 min (100 atoms, 18 k-points, 3 steps) on 16 vCPUs (AMD EPYC), summing to 13 min.", "r²SCAN single point with band energies, 3 runs (cell with vacuum): from 3.0 min (100 atoms, 5 k-points, bands at 15 k-points) to 8.4 min (180 atoms, 3 k-points, bands at 11 k-points) on 16 vCPUs (AMD EPYC), summing to 18 min.", "r²SCAN single point with band energies, 2 runs (20 atoms, bands at 1 k-point): 14 s (25 k-points) and 15 s (36 k-points) on 4 vCPUs (AMD EPYC).", "HSE06 single point with band energies (20 atoms, 36 k-points, bands at 1 k-point): 39 s on 16 vCPUs (AMD EPYC).", "HSE06 single point, 3 runs (cell with vacuum): from 2.4 min (60 atoms, 3 k-points) to 5.6 min (120 atoms, 2 k-points) on 16 vCPUs (AMD EPYC), summing to 13 min.", "Together these used 24 vCPU-hours.", "These runs were for 4 cuts of its faces together."]}}